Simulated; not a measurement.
{"formula": "Zr4RuCu", "space_group": "Cmmm", "property": "Mössbauer parameters", "of": {"nucleus": "99Ru"}, "method": {"name": "r²SCAN", "program": "dft", "known_error": "In our tests its isomer shifts missed 11 measured ones by 0.06 mm/s on average, of a range of 1.9."}, "notes": ["The parameters are for atoms at rest. Velocities are for the γ ray of 89.4 keV. The coupling is eQVzz, for the excited level's tabulated quadrupole moment Q of +231 mb (Stone, IAEA, INDC(NDS)-0833, 2021).", "The isomer shift is against Ru metal, from the density at the nucleus by a straight line that is fitted to the measured shifts of 11 sites. Four of those are complex ions, which we calculated in salts of our own choice. We haven't compared this nucleus's calculated couplings with measured ones."], "structure": {"cell": {"a": 4.634, "b": 10.764, "c": 4.612}, "sites": [["Zr", "4i", 0, 0.3469, 0], ["Zr", "4j", 0, 0.1517, 0.5], ["Ru", "2a", 0, 0, 0], ["Cu", "2c", 0.5, 0, 0.5]], "relaxed_in": "r²SCAN", "starting_structure": "a calculated one from the Open Quantum Materials Database"}, "values": {"sites": {"Ru": {"isomer_shift_mm_per_s": 0.19, "quadrupole_coupling_mm_per_s": -0.25, "Vzz_1e21_V_per_m2": -3.2, "asymmetry": 0.13, "Vzz_axis": "along b"}}}, "ground_state": {"method": "r²SCAN", "program": "dft", "energy_above_hull_meV_per_atom": 23, "magnetic_order": "none"}, "notes_on_the_results": {"notes": ["By Löwdin's projections, Ru's d orbitals hold 7.48 electrons, and dxy + dx²−y² − (dxz + dyz)/2 − dz² is +0.07, with z along the axis of Vzz. These counts move charge from anions to cations, so they compare only between sites with like neighbours, and to about 0.03 electron. A positive imbalance makes Vzz more positive, but uneven p orbitals, which aren't counted, often outweigh it."]}, "run_times": {"this_property": ["r²SCAN single point with electric field gradients (6 atoms, 3,456 k-points): 21 s on 16 vCPUs (AMD EPYC).", "r²SCAN single point with electric field gradients (6 atoms, 1,600 k-points): 29 s on 4 vCPUs (AMD EPYC).", "r²SCAN single point (6 atoms, 864 k-points): 25 s on 4 vCPUs (AMD EPYC).", "Together these used 9.2 vCPU-minutes."]}}